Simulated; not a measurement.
{"formula": "Y12Pd6Al", "space_group": "Im-3", "property": "optical response and colour of a metal", "method": {"name": "r²SCAN", "program": "dft", "known_error": "In our tests on 21 metals, its reflectance near 633 nm missed the measured one by 4 percentage points in the median, but by 19 to 28 in copper, TiN and AuAl₂, and in an earlier test by 38 in VN."}, "notes": ["The spectrum is that of independent particles, without local fields or spin–orbit coupling. The free electrons' damping isn't calculated, but taken as 0.1 eV. The transitions between bands are smeared by 0.1 eV, and their lifetimes, which would smooth peaks and dips, are left out.", "A reflectance is a flat surface's at normal incidence, and the colour is that of its mirror reflection in daylight. They and ε are means over polarisations. The film is free-standing and has that mean ε, and the sunlight is AM1.5G. The sphere is far smaller than the wavelength, and a value for a range is a mean over photon energy. The dip is the lowest clear local minimum from 390 to 750 nm, and its place is only rough.", "The lowest plasmon is taken as the first energy at which ε₁ rises through zero with an ε₂ under 2, or under 5 if that zero is sharp. The strongest peak of energy loss can lie far higher. Over 8 eV ε₁ often grazes zero, so the plasmon can be many eV wide, and another zero could have counted. Its energy hasn't been tested against measurement."], "structure": {"cell": {"a": 9.945}, "sites": [["Y", "24g", 0, 0.1822, 0.2973], ["Pd", "12e", 0.1369, 0, 0.5], ["Al", "2a", 0, 0, 0]], "relaxed_in": "r²SCAN", "starting_structure": "a calculated one from the Alexandria database"}, "values": {"unscreened_plasma_energy_of_free_electrons_eV": 1.42, "lowest_plasmon_eV": 11.89, "interband_onset_eV": null, "reflectance_percent": {"450 nm": 56, "550 nm": 54, "633 nm": 56, "650 nm": 56}, "permittivity_at_633_nm": {"ε1": -3.5, "ε2": 18}, "dip_in_reflectance": {"wavelength_nm": 510, "reflectance_percent": 50}, "interband_ε2": {"0.5 eV": 57, "0.75 eV": 43, "1 eV": 44, "1.25 eV": 38, "1.5 eV": 25, "2 eV": 18, "3 eV": 8.3, "5 eV": 6.8}, "plasmonic_quality_−ε1/ε2_at_633_nm": 0.19, "colour_CIELAB": {"L*": 78, "a*": 3, "b*": 1, "C*": 3}, "sunlight_absorbed_by_an_opaque_piece_percent": 42, "daylight_through_a_10_nm_film_percent": 29, "absorption_of_a_small_sphere_in_water_um2_per_um3": {"400 to 700 nm": 22, "700 to 1350 nm": 5.1}, "mean_interband_ε2_from_800_to_2500_nm": 41}, "ground_state": {"method": "r²SCAN", "program": "dft", "energy_above_hull_meV_per_atom": 25, "magnetic_order": "none"}, "notes_on_the_results": {"notes": ["The mean ε₁ first rises through zero at 3.67 eV, but with an ε₂ of 6.0 that is too damped to count as a plasmon. The lowest zero that is sharp, or has little loss, is the plasmon at 11.89 eV.", "Up to 8 eV, the mean ε₂ of the transitions between bands has local peaks of 9.2 at 4.6 eV and 3.8 at 7.3 eV. It is already over 1 at 0.3 eV, the lowest energy that is looked at, so no onset is given. A clear window, in which it stays under 1 just above the plasmon, is looked for only where the plasmon lies under 5 eV.", "Between 0.5 and 5 eV, a small sphere of it in water absorbs with its most prominent peak at 3.56 eV, where its cross-section for each volume is 55 μm² per μm³ and ε is −1.2 + 6.0i. By 5 eV that cross-section has risen further, to 74. The sphere's plasmon needs ε₁ near −3.5 and a small ε₂."]}, "run_times": {"this_property": ["r²SCAN single point with independent-particle optics (19 atoms, 5×5×5 k-mesh, 347 bands, k·p interpolation between the k-points): 2.7 min on 4 vCPUs (AMD EPYC)."]}}